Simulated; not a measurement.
{"formula": "Ni2InGa5", "space_group": "Immm", "property": "electric field gradients and quadrupole couplings", "method": {"name": "r²SCAN", "program": "our DFT code", "known_error": "In our tests on 74 crystals, 83 quadrupole couplings of various elements lay typically 10% from the measured ones, and within 25% four times in five, though small ones can be far off."}, "notes": ["The gradients are for atoms at rest. Vzz is the tensor's principal value of largest size. A coupling is the size of eQVzz/h, for the isotope's tabulated quadrupole moment Q (Stone, IAEA, INDC(NDS)-0833, 2021). A site's number counts its element's sites in the structure's order.", "Spin–orbit coupling is left out, which can move the gradients at and beside In. In our tests it moved some heavy elements' by next to nothing, and Bi's in Bi₂Se₃ by over half.", "The gradient at Ni is less sure than the known error says. In our repeats of gradients over 0.3 × 10²¹ V/m² that passed our other checks, our DFT code's and VASP's sizes differed by over a quarter at 17 of 48 sites of Ni and 12 of 44 of Ir, against 4% of all others."], "caution": "Some of these results are doubtful; see the notes after them.", "structure": {"cell": {"a": 3.733, "b": 7.798, "c": 8.638}, "sites": [["Ni", "4i", 0, 0, 0.2269], ["In", "2b", 0, 0.5, 0.5], ["Ga", "2c", 0.5, 0.5, 0], ["Ga", "8l", 0, 0.3134, 0.1592]], "relaxed_in": "r²SCAN", "starting_structure": "a calculated one from the Alexandria database"}, "values": {"sites": {"Ni": {"Vzz_1e21_V_per_m2": -1.03, "asymmetry": 0.54, "isotope": "61Ni", "quadrupole_coupling_size_MHz": 4.04, "highest_NQR_line_MHz": 2.12}, "In": {"Vzz_1e21_V_per_m2": 23.6, "asymmetry": 0.14, "isotope": "115In", "quadrupole_coupling_size_MHz": 441, "highest_NQR_line_MHz": 73.5}, "Ga1": {"Vzz_1e21_V_per_m2": -10.9, "asymmetry": 0.33, "Vzz_axis": "along c (towards a neighbouring Ni)", "isotope": "69Ga", "quadrupole_coupling_size_MHz": 45.0, "highest_NQR_line_MHz": 22.9}, "Ga2": {"Vzz_1e21_V_per_m2": -3.59, "asymmetry": 0.83, "Vzz_axis": "towards a neighbouring Ni", "isotope": "69Ga", "quadrupole_coupling_size_MHz": 14.8, "highest_NQR_line_MHz": 8.22}}}, "ground_state": {"method": "r²SCAN", "program": "our DFT code", "energy_above_hull_meV_per_atom": 112, "magnetic_order": "none"}, "notes_on_the_results": {"notes": ["By Löwdin's projections, Ga1's p orbital along the axis of Vzz holds 0.84 electrons, and the two across it 0.64 each on average; Ga2's p orbital along the axis of Vzz holds 0.76 electrons, and the two across it 0.70 each on average. These counts move charge from anions to cations, so they compare only between sites with like neighbours, and to about 0.03 electron. In our tests such counts followed large changes of a gradient, but not always those of about 10%.", "At Ni and In, a coarser mesh of k-points may change the gradient by up to a quarter, or by 0.04 × 10²¹ V/m² where it is small.", "Where the asymmetry is near 1, Vzz's sign and axis say little."]}, "run_times": {"this_property": ["Our DFT code, r²SCAN single point with electric field gradients, 2 runs (8 atoms): 25 s (1,536 k-points) and 29 s (3,456 k-points) on 16 vCPUs (Intel Xeon).", "Our DFT code, r²SCAN single point (8 atoms, 800 k-points): 29 s on 4 vCPUs (AMD EPYC).", "Together these used 16 vCPU-minutes."]}}